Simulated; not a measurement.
{"formula": "SnO2", "space_group": "P4_2/mnm", "property": "the electronic permittivity and Born charges in a chosen functional, on the same structure", "method": {"name": "the electrons' response, starting from the crystal as relaxed in r²SCAN", "program": "our DFT code", "settings": {"functional": "hse06"}, "run_in": "HSE06", "as_run": ["Our DFT code calculated the response to a field by perturbation theory in HSE06, on the structure from r²SCAN."], "by_quantity": ["birefringence: HSE06, on the structure from r²SCAN, of the electrons alone, at long wavelengths; in size", "electronic permittivity: HSE06, on the structure from r²SCAN", "refractive index: HSE06, on the structure from r²SCAN, of the electrons alone, at long wavelengths"], "in_general": "Perturbation theory in the chosen functional, with no U, gives the electrons' response to a uniform field, with local fields and exchange and correlation. The structure and magnetic order stay the ground state's, so a difference between functionals is the electrons' alone. Against about 20 crystals' measurements, the mean permittivity in PBEsol was typically 10% high, in r²SCAN 4% high and in HSE06 2% off, more at narrow gaps. Our DFT code, or in a repeat VASP, gives the permittivity and the Born charges, and our own scripts impose the crystal's symmetry and the charges' sum rule, and take square roots for the indices."}, "notes": ["Our DFT code calculated the response to a field by perturbation theory in HSE06, on the structure from r²SCAN."], "structure": {"cell": {"a": 4.76, "c": 3.201}, "sites": [["Sn", "2a", 0, 0, 0], ["O", "4f", 0.3059, 0.3059, 0]], "relaxed_in": "r²SCAN", "starting_structure": "a measured one from the Crystallography Open Database"}, "values": {"electronic_permittivity_in_HSE06": 3.92, "refractive_index_in_HSE06": 1.979, "birefringence_in_HSE06": 0.094}, "notes_on_the_results": {"notes": ["Electronic permittivity ε∞, with the ions held: 3.79 in the plane of a and b and 4.16 along c, with a mean of 3.92. Well below the gap and above the vibrations, the mean gives a refractive index of 1.979, and the birefringence is 0.094, with the higher index for a field along c.", "Born charges in e, as means over directions: Sn +4.31 (principal values +3.75, +4.57 and +4.62), O −2.16 (principal values −2.81, −2.29 and −1.37)."]}, "run_times": {"this_calculation": ["Our DFT code, HSE06 single point (6 atoms, 54 k-points): 31 s on 16 vCPUs (Intel Xeon).", "Our DFT code, HSE06 DFPT permittivity and Born charges with their ground state (6 atoms, 54 k-points, 360-point k-mesh for the field's response in a reduced basis, 4×4×4 k-mesh for the exact exchange in that response): 3.1 min on 32 vCPUs (Intel Xeon).", "Together these used 1.8 vCPU-hours."]}}